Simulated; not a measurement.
{"formula": "K2PrInI6", "space_group": "R3", "property": "orbital make-up of the electronic states", "method": {"name": "r²SCAN+rVV10, with Löwdin's projections of the states", "program": "our DFT code", "known_error": "In our tests on 61 crystals, our DFT code and VASP agreed within 0.05 eV on a centre and 1 point on a share nine times in ten, but another choice of orbitals often changes a share by 10 to 60% of itself, and typically moves a centre by 0.1 eV, or by 0.3 for an early metal's d and 0.7 for a metal's p."}, "notes": ["Our DFT code projects the states on free atoms' orbitals, made orthogonal by Löwdin's method, and our own script averages over energy, so counts and shares are approximate.", "A shell's centre is the mean energy of the middle 80% of its filled states, over all its element's atoms, and its marks are the means around their 10% and 90% points. Its count includes its share of the bonds, so a formally empty shell has one too.", "Energies are from the valence-band top, and states are counted down to −17 eV. A shell may have gaps between its marks, so its centre is a mean and needn't be a level. Weight in a distant band can pull a mark far out, and the centre too.", "The shares of the highest filled and the lowest empty state are means over any states that are degenerate with them. Those within 0.3 eV can differ, since a flatter band nearby can outweigh that state.", "The rest of the states lies in shells that aren't named, such as most elements' outer s, or in no orbital, as between the atoms. Most metals' empty p shells aren't projected on, so their neighbours' counts and shares take in part of that weight.", "The d shell of Pr is wide enough to take in part of the neighbours' states, so its weight in the filled states can be too high.", "These states are calculated without spin–orbit coupling, which would split I 5p and In 5p.", "The remaining notes are on the crystal's structure and ground state.", "Pr is calculated as trivalent, with its 4f electrons held in the core, so their moment and levels are left out. Its PAW file is pslibrary's, regenerated with an added f projector that was set by agreement with VASP.", "The gap in r²SCAN+rVV10 is usually too narrow, but the 4f levels that are left out, above all Pr's and Tb's, can really lie inside a wide gap, and make the real one narrower still.", "The ground state's values with spin–orbit coupling are our DFT code's without it, plus the changes that VASP finds in r²SCAN, since our DFT code can't add it with our PAW files that hold 4f electrons in the core."], "structure": {"cell": {"a": 8.623, "c": 21.795}, "sites": [["K", "3a", 0, 0, 0], ["K", "3a", 0, 0, 0.4848], ["Pr", "3a", 0, 0, 0.692], ["In", "3a", 0, 0, 0.2015], ["I", "9b", 0.0083, 0.3871, 0.4369], ["I", "9b", 0.0507, 0.6794, 0.2696]], "relaxed_in": "r²SCAN+rVV10", "starting_structure": "a calculated one from the Alexandria database"}, "values": {"filled_shells": {"K 3p": {"electrons_per_atom": 6.0, "centre_eV": -13.46, "lower_mark_eV": -13.5, "upper_mark_eV": -13.4}, "Pr 5d": {"electrons_per_atom": 1.8, "centre_eV": null, "lower_mark_eV": null, "upper_mark_eV": -1.4}, "In 5s": {"electrons_per_atom": 1.9, "centre_eV": -2.63, "lower_mark_eV": -4.3, "upper_mark_eV": -0.1}, "In 5p": {"electrons_per_atom": 1.0, "centre_eV": null, "lower_mark_eV": null, "upper_mark_eV": -1.6}, "I 5p": {"electrons_per_atom": 5.4, "centre_eV": -1.89, "lower_mark_eV": -2.8, "upper_mark_eV": -1.2}}, "shares_within_0.3_eV_of_the_valence_band_top_percent": {"I 5p": 56, "In 5s": 37, "Pr 5d": 3, "the rest": 3}, "shares_within_0.3_eV_of_the_conduction_band_bottom_percent": {"Pr 5d": 76, "In 5p": 9, "I 5p": 8, "the rest": 7}, "shares_of_the_highest_filled_state_percent": {"I 5p": 57, "In 5s": 39, "Pr 5d": 1, "the rest": 3}, "shares_of_the_lowest_empty_state_percent": {"Pr 5d": 71, "In 5p": 19, "I 5p": 3, "the rest": 7}}, "ground_state": {"method": "r²SCAN+rVV10", "program": "our DFT code", "energy_above_hull_meV_per_atom": 72, "magnetic_order_without_4f_moments": "none"}, "notes_on_the_results": {"notes": ["Part of Pr 5d lies far down, among the s bands, which pull its lower mark down to −9.6 eV, and can pull its centre too, which comes out at −2.85 eV, so neither is given as a value.", "Part of In 5p lies far down, among the s bands, which pull its lower mark down to −12.0 eV, and can pull its centre too, which comes out at −3.91 eV, so neither is given as a value.", "The highest energy at which K 3p holds most of the states is −13.39 eV, and the next band begins 1.05 eV above that."]}, "run_times": {"this_property": ["Our DFT code, r²SCAN+rVV10 single point with density of states (10 atoms, 4×4×4 k-mesh, 8×8×8 k-mesh for the density of states): 70 s on 16 vCPUs (Intel Xeon)."]}}